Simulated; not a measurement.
{"formula": "ZnGa2TeS3", "space_group": "P1", "property": "surface energy and band edges", "of": {"face": "(1 1 -1)", "terminations": ["S, with GaS at 0.09 Å beneath it as cut", "ZnGaS, with Te at 0.22 Å beneath it as cut"]}, "method": {"name": "r²SCAN on a slab", "program": "dft"}, "notes": ["The cut breaks 2.3 Ga–S (2.30 Å), 2.3 Ga–Te (2.59 Å) and 2.3 Zn–S (2.35 Å) bonds per nm², for the two new faces together.", "The slab's two sides differ, so its energy and stress are their means, and any pair of numbers is in the order of the terminations.", "The slab is bare and stoichiometric. A learned potential (PET-OMat) chose its cut.", "The values leave out spin–orbit coupling.", "The remaining notes are on the crystal's structure and ground state.", "The gap in r²SCAN is typically 20 to 30% too narrow, by our tests."], "caution": "Some of these results are doubtful; see the notes after them.", "values": {"mean_surface_energy_J_per_m2": null, "ionisation_energy_eV": null, "electron_affinity_eV": null}, "structure": {"cell": {"a": 5.481, "b": 5.557, "c": 6.489, "alpha": 112.6, "beta": 112.85, "gamma": 92.03}, "sites": [["Zn", "1a", 0, 0, 0], ["Ga", "1a", 0.5234, 0.4839, 0.0059], ["Ga", "1a", 0.7853, 0.2654, 0.5238], ["Te", "1a", 0.3832, 0.8587, 0.2974], ["S", "1a", 0.1449, 0.1357, 0.7565], ["S", "1a", 0.6459, 0.6112, 0.7554], ["S", "1a", 0.8855, 0.3678, 0.2513]], "relaxed_in": "r²SCAN", "starting_structure": "a calculated one from the Open Quantum Materials Database", "slab": {"atoms": 42, "thickness_A": 23.0, "surface_cell": {"a": 6.67, "b": 6.73, "gamma": 107.3}}}, "ground_state": {"method": "r²SCAN", "program": "dft", "energy_above_hull_meV_per_atom": 31, "magnetic_order": "none"}, "notes_on_the_results": {"notes": ["As cut, the slab has an electric field inside, from a polar cut or from charge that passes between its sides, and it wasn't relaxed. Another termination of this face needn't have one. Such a field tilts a slab's levels, and makes its energy depend on its thickness. So its figures are unreliable, and none is given as a value."], "on_the_method": {"known_error": "None applies, since it gives no value."}}, "run_times": {"this_property": ["The learned potential PET-OMat, first guess at the structure, which DFT may not use (7 atoms): 10 s on 4 vCPUs (AMD EPYC).", "The learned potential PET-OMat, screening and relaxations of candidate slabs, 6 runs (at most 128 atoms): from 46 s (1 face) to 4.4 min (14 faces) on 16 vCPUs, summing to 9.2 min.", "r²SCAN single point, 27 runs: from 11 s (42 atoms, 6 k-points, cell with vacuum) to 5.3 min (42 atoms, 81 k-points, cell with vacuum) on 16 vCPUs, summing to 39 min.", "r²SCAN single point, 6 runs: from 12 s (7 atoms, 60 k-points) to 25 s (14 atoms, 40 k-points) on 4 vCPUs (Intel Xeon), summing to 92 s.", "r²SCAN relaxation in a fixed cell, 2 runs (6 k-points, cell with vacuum, 6 steps): 47 s (42 atoms) and 89 s (56 atoms) on 16 vCPUs (Intel Xeon).", "r²SCAN single point with band energies (56 atoms, 8 k-points, bands at 22 k-points, cell with vacuum): 2.1 min on 16 vCPUs (Intel Xeon).", "r²SCAN single point with band energies, 2 runs (7 atoms, bands at 1 k-point): 11 s (48 k-points) and 13 s (64 k-points) on 4 vCPUs (Intel Xeon).", "HSE06 single point with band energies (7 atoms, 64 k-points, bands at 2 k-points): 24 s on 16 vCPUs (AMD EPYC).", "HSE06 single point (42 atoms, 6 k-points, cell with vacuum): 92 s on 16 vCPUs (AMD EPYC).", "Together these used 15 vCPU-hours.", "These runs were for 9 cuts of its faces together."]}}